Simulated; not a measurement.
{"formula": "I", "space_group": "Cmce", "property": "relaxed structure and ground state", "method": {"name": "RPBE", "program": "dft", "in_general": "The crystal is relaxed with density functional theory in a plane-wave PAW code, using RPBE, a GGA functional, with spin. DFT starts from a learned potential's guess (PET-MAD or PET-OMat) where that lies near the starting structure, and from the starting structure too where the guess goes far. A few collinear magnetic orders are tried wherever a moment survives, and the relaxation keeps the starting symmetry unless such an order lowers it. All this is at 0 K, for perfectly ordered crystals, without zero-point energy, spin–orbit coupling, a Hubbard U or long-range dispersion forces.", "caveats": ["Spin–orbit coupling, which is left out, may narrow this gap. In our tests on 207 iodides, pooled over methods from PBE and r²SCAN to hybrids and G₀W₀, it took 0.2 eV off the gap in the median, and up to 0.5."]}, "caution": "Some of these results are doubtful; see the notes after them.", "values": {"volume_Å3_per_atom": 68.62, "density_g_per_cm3": 3.07, "formation_energy_eV_per_atom": 0.0, "band_gap_eV": 1.22, "least_direct_gap_eV": 1.22, "magnetic_order": "none"}, "structure": {"cell": {"a": 10.99, "b": 5.023, "c": 9.945}, "sites": [["I", "8f", 0, 0.142, 0.1204]], "relaxed_in": "RPBE", "starting_structure": "a measured one from the Crystallography Open Database", "before_relaxation": {"space_group": "Cmce", "cell": {"a": 7.255, "b": 4.795, "c": 9.78}, "sites": [["I", "8f", 0, 0.15, 0.117]]}}, "measured": ["The calculation began from the structure of COD 1010091 (Harris et al., Journal of the American Chemical Society, 1928, doi:10.1021/ja01393a009)."], "notes_on_the_results": {"notes": ["Relaxed I: space group Cmce, 4 atoms in the primitive cell, 68.62 Å³ per atom, 3.07 g/cm³", "Neighbours: I has 1 I at 2.79 Å.", "The strongest bonds, judged by their lengths, form separate I₂ groups, and the shortest contact between those is I–I at 3.60 Å.", "DFT ends in this structure from a learned potential's guess, which lay near the starting structure.", "Formation energy: 0.000 eV per atom, from solid I₂ (space group Cmce).", "Magnetism: no moments survive from a start with parallel spins.", "Band gap (RPBE): 1.22 eV, direct, at Γ. Spin–orbit coupling, which is left out, may narrow this gap. In our tests on 207 iodides, pooled over methods from PBE and r²SCAN to hybrids and G₀W₀, it took 0.2 eV off the gap in the median, and up to 0.5."], "on_the_method": {"caveats": ["Its layers, chains or molecules are all but unbound in this functional, so its volume probably depends on where the relaxation stopped."]}}, "run_times": {"this_calculation": ["RPBE single point (4 atoms, 75 k-points, spin-polarised): 4 s on 4 vCPUs (Intel Xeon).", "RPBE relaxation, 3 runs (4 atoms): from 27 s (48 k-points, 11 steps) to 1.9 min (75 k-points, 22 steps) on 4 vCPUs (Intel Xeon), summing to 3.7 min.", "RPBE single point with band energies, 4 runs (4 atoms, 48 k-points): from 3 s (bands at 10 k-points) to 13 s (bands at 62 k-points) on 4 vCPUs, summing to 28 s.", "Together these used 17 vCPU-minutes."]}}